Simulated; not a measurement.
{"formula": "Y5Pd2In4", "space_group": "Pbam", "property": "dilute substitutional solute", "of": {"solute": "Si"}, "method": {"name": "r²SCAN supercell, relaxed in a fixed cell and corrected for its strain", "program": "dft", "known_error": "In pure non-magnetic metals, plain r²SCAN missed 22 measured heats of solution by 0.13 eV on average and up to 0.5, 32 changes of volume by 0.6 Å³ and up to 3.8, with transition metals' the worst, and 18 bindings with a vacancy by 0.07 eV and up to 0.2, and all three heats at saturation were 0.3 to 0.7 eV too high; no compound was checked."}, "notes": ["One atom of Si took the place of one of In or Pd or Y in a supercell of 88 atoms that repeats every 10.9 Å, and the atoms were relaxed in the fixed cell. Each of six unlike sites was calculated.", "An element's sites are numbered in the order in which the structure lists them."], "caution": "Some of these results are doubtful; see the notes after them.", "values": {"replaces": "In", "site": ["In", "4h", 0.2096, 0.5688, 0.5], "heat_of_solution_from_its_element_eV": -0.73, "chemical_potential_of_the_replaced_atom_for_that_heat_from_its_element_eV": -1.03, "heat_of_solution_at_saturation_eV": 0.71, "change_of_volume_Å3_per_solute_atom": -9.0}, "structure": {"cell": {"a": 8.063, "b": 18.204, "c": 3.655}, "sites": [["Y", "2a", 0, 0, 0], ["Y", "4g", 0.117, 0.4171, 0], ["Y", "4g", 0.241, 0.2193, 0], ["Pd", "4h", 0.0248, 0.3044, 0.5], ["In", "4h", 0.0786, 0.8497, 0.5], ["In", "4h", 0.2096, 0.5688, 0.5]], "relaxed_in": "r²SCAN", "starting_structure": "a calculated one from the Materials Project"}, "ground_state": {"method": "r²SCAN", "program": "dft", "energy_above_hull_meV_per_atom": 0, "magnetic_order": "none"}, "notes_on_the_results": {"notes": ["Its heat of solution on In2 is −0.73 eV, counted from Si (space group Fd-3m), so dissolving it gives off heat. That is for the growth of the host that favours the solute most, with a chemical potential, counted from the element at 0 K, of −1.03 eV for In, in equilibrium with solid Y₁₁Pd₄In₉ (structure by analogy) and solid YPd from the Materials Project. The heat would be −0.51 eV on Pd, −0.47 eV on In1, 0.74 eV on Y2, 1.20 eV on Y1 and 1.72 eV on Y3, in the growth that favours each. So those differences needn't be site preferences. The Si prefers the site of In2 to that of Pd by 0.22 eV where the host is grown poorest in In or Pd, and the site of In2 to that of Pd by 0.06 eV where it is poorest in Y. At saturation the heat on In2 is 0.71 eV, with chemical potentials, counted from the elements at 0 K, of −1.29 eV for Si and −0.88 eV for In, in equilibrium with solid Y₂Pd₂In from the Materials Project and solid YSi from the Materials Project. The higher the heat at saturation, the less dissolves.", "With the Si on In2, relaxing moves the nearest atoms: 1 Pd by 0.07 Å inwards; 8 Y by 0.03 to 0.19 Å inwards; 1 In by 0.13 Å outwards. The Si ends 0.13 Å off the site, and as nearest neighbours has 1 Pd at 2.89 Å, 8 Y at 3.06 to 3.29 Å and 1 In at 3.59 Å. By the cell's stress and the host's bulk modulus, each atom of Si would shrink the crystal by 9.0 Å³, or 37% of a mean atom's volume. The Si itself has next to no moment. The cell has a net moment of 0.35 μB. The heat is that of this magnetic state, though a real metal may screen such moments, and the functional may overstate them.", "On Pd the Si would change the volume by +1.8 Å³, and has 3 In at 2.91 to 3.55 Å and 6 Y at 2.92 to 3.01 Å. On In1 it would change the volume by −8.0 Å³, and has 2 Pd at 2.80 to 3.11 Å, 8 Y at 3.13 to 3.36 Å and 1 In at 3.59 Å. On Y2 it would change the volume by −9.2 Å³, ends 0.62 Å off the site, and has 2 Pd at 2.46 Å and 1 Y at 2.92 Å. On Y1 it would change the volume by −7.7 Å³, ends 0.95 Å off the site, and has 4 In at 2.84 to 2.92 Å and 2 Y at 3.00 to 3.17 Å.", "No site between the atoms was calculated. Each cell was relaxed again after the Si had been pushed 0.3 Å off its place, so that no symmetry could hold it. That lowered the cell's energy by 0.08 eV for the lone Si on Y1, and the results above are for that form. A lower form may still have been missed. Zero-point motion and the entropy of vibrations are left out."]}, "run_times": {"this_property": ["Choice of a supercell: 2 s on 16 vCPUs (Intel Xeon).", "r²SCAN single point, 16 runs: from 26 s (22 atoms, 288 k-points) to 66 min (88 atoms, 72 k-points, spin-polarised) on 16 vCPUs (AMD EPYC), summing to 2.9 h.", "r²SCAN single point, 2 runs (88 atoms, 72 k-points, spin-polarised): 13 to 30 min each on 32 vCPUs.", "r²SCAN relaxation in a fixed cell, 23 runs (88 atoms, 8 k-points): from 41 s (4 steps) to 7.8 min (spin-polarised, 5 steps) on 16 vCPUs (AMD EPYC), summing to 64 min.", "Together these used 86 vCPU-hours.", "Its runs, timed or not, include those on the perfect crystal, but not any shared ones behind its elements' energies and its competing phases."]}}